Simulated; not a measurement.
{"formula": "K3Na(SeO3)2", "space_group": "P-3m1", "property": "relaxed structure and formation energy", "method": {"name": "r²SCAN", "program": "dft", "known_error": "On oxides and halides in our tests, it missed measured formation enthalpies by 0.07 eV per atom and volumes by 1% on average. Its competing phases and elements may have used any of our builds. Put on one zero, their energies agreed within 0.13 meV per atom in nine of ten, but about one magnetic run in fifty ended in another state."}, "notes": ["The hull is built from a list of measured and predicted phases of these elements, in the same method. Most of those were relaxed by a learned potential and then loosely by DFT, which in a few left the potential's cell as it was.", "A label such as K1 counts that element's sites, in the structure's order.", "The formation energy is relative to bcc K, bcc Na, trigonal Se and O₂ molecules.", "Our list of phases has no other structure of this formula, so none was compared.", "The gap in r²SCAN is typically 20 to 30% too narrow, by our tests."], "structure": {"cell": {"a": 5.908, "c": 6.939}, "sites": [["K", "1a", 0, 0, 0], ["K", "2d", "1/3", "2/3", 0.3527], ["Na", "1b", 0, 0, 0.5], ["Se", "2d", "1/3", "2/3", 0.8188], ["O", "6i", 0.1838, 0.8162, 0.7147]], "relaxed_in": "r²SCAN", "before_relaxation": {"source": "a calculated one, made by putting other elements into a structure from the Materials Project or the Crystallography Open Database and relaxing it with the learned potential PET-OMat", "space_group": "P-3", "cell": {"a": 6.058, "c": 7.039}, "sites": [["K", "1a", 0, 0, 0], ["K", "2d", "1/3", "2/3", 0.3549], ["Na", "1b", 0, 0, 0.5], ["Se", "2d", "1/3", "2/3", 0.8194], ["O", "6g", 0.1501, 0.3712, 0.7168]]}}, "values": {"formation_energy_eV_per_atom": -1.601, "energy_above_hull_meV_per_atom": 1, "cohesive_energy_eV_per_atom": 3.74, "band_gap_eV": 4.6, "gap_is_direct": false, "least_direct_gap_eV": 4.81, "density_g_per_cm3": 3.12, "volume_Å3_per_atom": 17.48, "magnetic_order": "none", "dimensions_of_bonding": 3, "is_polar": false, "nearest_neighbours_Å": {"Se–O": 1.69, "Na–O": 2.4, "K–O": 2.73}, "neighbours": {"K1": "6 O at 2.73 Å", "K2": "9 O (3 at 2.94 and 6 at 3.00 Å), 5 Se (1 at 3.23, 3 at 3.61 and 1 at 3.70 Å) and 3 Na at 3.56 Å", "Na": "6 O at 2.40 Å [NaO₆ octahedron, angles 86 to 94°]", "Se": "3 O at 1.69 Å and 8 K at 3.23 to 3.70 Å", "O": "1 Se at 1.69 Å, 1 Na at 2.40 Å and 4 K (1 at 2.73, 1 at 2.94 and 2 at 3.00 Å)"}, "shortest_distances_of_other_pairs_Å": {"K–Na": 3.47, "K–K": 3.98}, "lowest_mixture_of_other_formulas": [{"formula": "K2SeO3", "space_group": "P-3", "share_of_atoms": 0.5, "formation_energy_eV_per_atom": -1.605, "structure_is_by_analogy": true}, {"formula": "KNaSeO3", "space_group": "P-3m1", "share_of_atoms": 0.5, "formation_energy_eV_per_atom": -1.598, "structure_is_from": "our own calculations"}], "energy_above_that_mixture_meV_per_atom": 1}, "notes_on_the_results": {"notes": ["DFT reaches this structure both by itself and after a learned potential has taken the relaxation's first steps. No distortion of lower symmetry was looked for, except any that an order of spins or orbitals brings, so the crystal may be unstable against one.", "The crystal's relaxation began in space group P-3 with 12 atoms in the primitive cell, and ended within 0.03 Å of the higher symmetry of space group P-3m1.", "Through its 6 O, Na shares corners with 6 Se. Through its 3 O, Se shares corners with 3 Na. That count leaves out K.", "The relaxed crystal is itself among the listed phases, one from Alexandria.", "No moments survive from a start with parallel spins.", "The band gap is indirect, from A to K. The least direct gap lies at a point near k = (0.32, 0.32, 0). Here k is in the reciprocal axes of the conventional cell."]}, "run_times": {"relaxation_and_ground_state": ["The learned potential PET-MAD, first guess at the structure, which DFT may not use (12 atoms): 19 s on 4 vCPUs (Intel Xeon).", "r²SCAN single point, 2 runs (12 atoms, 4×4×4 k-mesh, spin-polarised): 18 to 19 s each on 4 vCPUs (Intel Xeon).", "r²SCAN relaxation, 2 runs (12 atoms): 12 s (36 k-points, 6 steps) and 33 s (4×4×4 k-mesh, 9 steps) on 4 vCPUs (Intel Xeon).", "r²SCAN relaxation (12 atoms, 192 k-points, 2 steps): 8 s on 16 vCPUs (Intel Xeon).", "r²SCAN single point with band energies, 3 runs (12 atoms, 4×4×4 k-mesh): from 21 s (bands at 46 k-points) to 28 s (bands at 75 k-points) on 4 vCPUs (Intel Xeon), summing to 74 s.", "Together these used 14 vCPU-minutes."]}}